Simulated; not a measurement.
{"material": "amorphous SiO₂/largely crystalline HfO₂ with an oxide layer of Pm, at 10.9×10¹⁴ cations/cm²", "family": "thinner and thicker dipole layers between amorphous silica and largely crystalline hafnia", "design": {"dopant": "Pm", "codopant": null, "share": 50, "cations": 12}, "added_cations_1e14_per_cm2": {"Pm": 10.88}, "method": "Learned potentials made this structure. NEP89 quenched the two films, and PET-MAD relaxed them, and then, with every mass set to 25 u, melted the middle of the stack at 5000 K, held it at 3200 K for 4.5 ps, cooled it to 1400 K in 9 ps and then to 100 K, and relaxed it. r²SCAN in our DFT code at 500 eV (PAW, Γ point, dipole correction) then relaxed it for up to 12 steps, towards 0.12 eV/Å. Atoms tagged 0 stayed where the potentials put them, and those tagged 2 moved as one body. The undoped stacks' and crystalline oxides' values were calculated beforehand in our DFT code, with the same PAW files. A threshold shift is the vacuum step of a blank, which is the same stack with a layer of HfO₂, less this stack's. The learned potential is poor for open 4f shells, so it melted La in place of Pm, and only the DFT relaxation tells the two apart. There Pm is trivalent, with its 4f electrons held in the core, so their levels are left out of the gap. The blank's layer has as many cations as this one. What HSE06 adds to the blank is taken from a blank with eight. No cell was tested for whether bonds still join the silica to the hafnia.", "check_against_measurements": "At this dose the method failed its check. With La, Al and Y, mean shifts from the blank were 0.37 V off, where predicting no shift gives 0.29, though the three came out in the measured order. From the stack with no layer, which wasn't the check's zero, they were 0.20 V off. The measured values were interpolated or scaled from other doses, and the other elements and quantities are unchecked at this one. No measured shift was compared for Pm.", "limits": "There is no silicon channel, gate metal or fixed charge, and the layer was put at the interface by hand. The potentials have no explicit long-range electrostatics. PET-MAD's energies favour large dipoles more than r²SCAN's do, so it probably exaggerates differences between layers. The slab's free faces can set its gap. The melt's height is fixed by an assumed volume for each oxide, which the added thickness mostly repeats.", "note": "This is one small glass. Its step scatters from glass to glass by 0.6 to 1.2 V, depending on the layer, so only the mean of many is a prediction. A state's shares are as our DFT code divides it among the atoms, and another division would give other shares.", "caution": "Some of these results are doubtful; see the notes after them.", "zero_of_the_shifts": "The blank only adds HfO₂ to HfO₂, which should shift nothing, yet its vacuum step lies 0.41 ± 0.05 V from that of the stack with no layer, for an unknown cause. So the zero of these shifts is unsure by about that much, and those from the blank were mostly more negative than the measured ones.", "threshold_shift_of_all_cells_V": {"mean": -0.833, "standard_error": 0.078, "cells": 128, "mean_from_the_stack_with_no_layer": -0.423}, "r2SCAN": {"vacuum_step_hafnia_less_silica_eV": 0.066, "slab_gap_eV": 3.672, "highest_filled_state_shares": {"O": 0.95, "Si": 0.01, "Hf": 0.0, "Pm": 0.03}, "lowest_empty_state_shares": {"O": 0.62, "Si": 0.2, "Hf": 0.0, "Pm": 0.19}, "threshold_shift_V": -1.876, "largest_force_left_eV_per_angstrom": 0.634, "dopants": {"Pm": {"effective_coordination_number": 5.59, "oxygen_bond_angstrom": 2.364, "share_of_its_oxygens_on_Si": 0.42, "share_of_its_oxygens_on_Hf": 0.56}}, "Si_O_Si_bridges": 40, "oxygens_on_one_Si": 16, "O_O_bonds": 0}, "structure_from_the_learned_potentials": {"cell_angstrom": [10.5, 10.5, 31.0], "elements": "O Si Si Si O O O Si O O O Si Si O Si O Si Si Si O Si O O Si O O O Si Si O O O O O Si O O Si O O Si O O O O Si O O Si O O O O Si O Si O O O Si Si O O Si O O O O O O O O Hf O O Hf O O O O Hf O O Hf Hf O Hf O O O Hf O Hf O O O O O Hf O Hf O O O Hf O O Hf O O Hf Hf O O Hf O O O O Hf Hf O O O O Hf O Hf O O Hf O O O Hf O O O Hf O Hf O O Hf Pm O O O O O O O O O Pm Pm O Pm O Pm Pm O O Pm Pm Pm O O O O Pm Pm Pm O", "tags": "111000111110010001101110010110011100010110000011001010110000011100100001212122111212211222111112212121112212111121222211221111222212112222221121111111111111111111111111111111", "positions_angstrom": [[1.719, 0.754, 12.988], [4.445, 4.634, 11.551], [6.353, 7.477, 9.404], [1.159, 3.825, 6.164], [6.919, 7.622, 6.18], [6.469, 1.469, 6.401], [10.212, 3.969, 10.019], [9.548, 2.646, 10.812], [7.564, 0.017, 11.36], [7.925, 2.495, 10.532], [3.838, 10.281, 11.476], [8.874, 3.632, 6.489], [10.361, 4.846, 8.664], [7.542, 3.221, 16.671], [3.841, 4.795, 5.968], [1.033, 4.197, 7.75], [7.846, 0.888, 7.078], [7.239, 1.048, 10.157], [4.683, 10.081, 10.084], [4.77, 3.497, 5.569], [6.976, 6.047, 12.169], [10.081, 1.173, 10.264], [6.166, 4.78, 15.05], [8.081, 8.376, 7.063], [1.217, 0.791, 8.4], [9.942, 2.843, 12.336], [1.856, 8.238, 7.581], [6.207, 6.403, 14.952], [0.459, 0.026, 9.57], [8.982, 2.022, 6.783], [10.392, 9.069, 9.033], [6.2, 6.886, 13.333], [5.422, 8.625, 10.101], [7.419, 7.072, 15.766], [2.26, 1.358, 7.298], [3.602, 4.779, 7.567], [3.718, 9.927, 8.791], [7.644, 10.397, 13.018], [2.317, 4.683, 5.375], [6.326, 9.742, 13.696], [2.276, 10.139, 12.025], [7.567, 8.204, 8.623], [1.594, 2.268, 6.149], [10.159, 4.002, 5.538], [4.715, 6.122, 5.646], [6.066, 3.047, 6.452], [3.906, 6.167, 11.42], [5.614, 0.899, 9.98], [0.318, 7.854, 8.057], [0.245, 6.421, 8.83], [1.254, 9.2, 15.98], [8.157, 9.908, 6.522], [10.28, 7.359, 14.671], [4.162, 3.597, 8.509], [3.582, 3.808, 12.603], [10.047, 6.131, 13.614], [7.372, 3.883, 5.927], [3.384, 2.216, 8.11], [7.768, 0.681, 8.664], [3.17, 9.232, 7.415], [5.41, 7.195, 6.656], [4.182, 3.955, 10.064], [7.017, 6.691, 10.67], [0.54, 7.721, 16.141], [5.585, 6.609, 8.171], [2.811, 0.039, 6.521], [2.277, 8.675, 12.719], [9.612, 7.793, 6.936], [8.996, 4.578, 7.812], [4.389, 8.449, 6.724], [5.712, 3.369, 8.024], [8.466, 5.802, 12.893], [4.264, 10.425, 25.196], [4.61, 3.624, 19.864], [5.737, 10.426, 23.811], [3.263, 10.358, 21.376], [2.972, 8.683, 25.568], [8.257, 6.925, 23.617], [9.583, 8.588, 21.484], [9.626, 5.206, 21.891], [0.848, 1.722, 20.027], [8.26, 3.426, 23.618], [9.74, 6.543, 19.788], [4.265, 3.426, 25.199], [6.849, 5.179, 24.103], [1.792, 1.692, 21.884], [0.549, 5.066, 20.408], [5.732, 6.927, 23.809], [0.166, 1.676, 25.619], [0.165, 8.677, 25.622], [5.786, 5.203, 20.278], [1.882, 8.682, 21.833], [8.364, 3.558, 21.532], [7.484, 1.676, 21.86], [8.696, 0.404, 16.782], [3.011, 10.427, 23.61], [5.412, 8.675, 25.624], [7.074, 8.623, 21.956], [9.516, 3.426, 25.199], [4.557, 6.882, 19.882], [1.598, 5.18, 24.097], [7.289, 3.75, 19.865], [4.432, 9.902, 15.939], [5.006, 1.998, 17.473], [1.602, 1.678, 24.096], [0.481, 6.929, 23.806], [2.052, 0.073, 19.663], [6.852, 1.676, 24.104], [1.817, 5.175, 21.978], [2.284, 2.289, 15.514], [5.832, 8.624, 20.117], [8.498, 6.9, 21.509], [5.736, 3.427, 23.812], [1.909, 6.667, 19.824], [1.601, 8.678, 24.095], [0.486, 10.428, 23.805], [0.163, 5.178, 25.622], [5.41, 5.177, 25.625], [1.648, 6.599, 16.516], [3.303, 3.439, 21.45], [9.514, 6.927, 25.199], [8.263, 10.42, 23.618], [1.948, 3.566, 19.86], [4.398, 8.648, 21.664], [4.345, 5.215, 21.787], [8.382, 10.26, 21.481], [3.009, 3.428, 23.615], [9.519, 10.424, 25.198], [8.223, 5.179, 25.572], [8.226, 1.678, 25.574], [5.492, 3.838, 16.856], [2.969, 5.182, 25.568], [7.254, 10.123, 19.842], [0.693, 1.85, 17.97], [6.85, 8.677, 24.102], [3.005, 6.936, 23.613], [0.484, 3.429, 23.806], [2.973, 1.679, 25.567], [4.262, 6.928, 25.197], [5.413, 1.676, 25.625], [3.169, 6.957, 21.471], [4.327, 1.641, 21.559], [8.223, 8.676, 25.575], [9.237, 2.284, 17.289], [0.458, 8.656, 19.652], [0.501, 6.244, 12.321], [9.91, 7.843, 17.304], [9.966, 3.193, 20.415], [5.953, 5.319, 18.074], [4.823, 7.081, 15.442], [9.865, 0.413, 20.301], [3.664, 4.645, 16.848], [1.457, 9.868, 10.658], [9.898, 4.321, 17.844], [3.043, 0.752, 17.131], [6.804, 9.486, 16.441], [10.374, 4.777, 14.439], [8.326, 6.055, 17.88], [8.95, 9.54, 13.402], [1.641, 3.076, 13.455], [8.23, 3.453, 14.228], [9.994, 2.441, 15.503], [6.085, 4.677, 11.957], [1.4, 4.147, 16.746], [4.32, 8.818, 14.006], [10.262, 0.117, 14.831], [7.17, 6.873, 19.973], [4.559, 10.204, 19.698], [5.857, 8.353, 18.047], [7.838, 1.347, 13.721], [3.892, 6.859, 17.619], [5.874, 1.658, 19.768], [1.966, 7.113, 11.035], [7.057, 5.188, 21.98]]}, "structure_after_r2SCAN": {"cell_angstrom": [10.5, 10.5, 31.0], "elements": "O Si Si Si O O O Si O O O Si Si O Si O Si Si Si O Si O O Si O O O Si Si O O O O O Si O O Si O O Si O O O O Si O O Si O O O O Si O Si O O O Si Si O O Si O O O O O O O O Hf O O Hf O O O O Hf O O Hf Hf O Hf O O O Hf O Hf O O O O O Hf O Hf O O O Hf O O Hf O O Hf Hf O O Hf O O O O Hf Hf O O O O Hf O Hf O O Hf O O O Hf O O O Hf O Hf O O Hf Pm O O O O O O O O O Pm Pm O Pm O Pm Pm O O Pm Pm Pm O O O O Pm Pm Pm O", "tags": "111000111110010001101110010110011100010110000011001010110000011100100001212122111212211222111112212121112212111121222211221111222212112222221121111111111111111111111111111111", "positions_angstrom": [[1.817, 0.936, 12.68], [4.188, 4.678, 11.505], [6.369, 7.443, 9.384], [1.159, 3.825, 6.164], [6.919, 7.622, 6.18], [6.469, 1.469, 6.401], [10.216, 3.942, 9.998], [9.561, 2.623, 10.811], [7.628, -0.041, 11.33], [7.947, 2.492, 10.488], [3.904, 10.192, 11.446], [8.874, 3.632, 6.489], [10.361, 4.846, 8.664], [7.124, 3.398, 16.4], [3.841, 4.795, 5.968], [1.033, 4.197, 7.75], [7.846, 0.888, 7.078], [7.272, 1.028, 10.177], [4.731, 10.059, 10.047], [4.77, 3.497, 5.569], [6.869, 5.826, 11.988], [10.104, 1.155, 10.264], [5.797, 4.506, 14.58], [8.081, 8.376, 7.063], [1.217, 0.791, 8.4], [9.907, 2.788, 12.342], [1.856, 8.238, 7.581], [5.782, 6.11, 14.622], [0.474, 0.018, 9.575], [8.982, 2.022, 6.783], [10.392, 9.069, 9.033], [6.124, 6.759, 13.09], [5.463, 8.596, 10.108], [6.854, 6.797, 15.618], [2.26, 1.358, 7.298], [3.602, 4.779, 7.567], [3.718, 9.927, 8.791], [7.634, 10.565, 13.025], [2.317, 4.683, 5.375], [6.565, 9.517, 13.675], [2.314, 10.168, 11.968], [7.567, 8.204, 8.623], [1.594, 2.268, 6.149], [10.159, 4.002, 5.538], [4.715, 6.122, 5.646], [6.066, 3.047, 6.452], [3.736, 6.256, 11.346], [5.644, 0.88, 9.968], [0.318, 7.854, 8.057], [0.245, 6.421, 8.83], [0.942, 8.801, 16.182], [8.157, 9.908, 6.522], [9.911, 7.178, 14.494], [4.162, 3.597, 8.509], [3.235, 3.917, 12.523], [9.865, 5.922, 13.457], [7.372, 3.883, 5.927], [3.384, 2.216, 8.11], [7.768, 0.681, 8.664], [3.17, 9.232, 7.415], [5.41, 7.195, 6.656], [4.011, 3.972, 10.029], [7.037, 6.549, 10.545], [0.072, 7.378, 16.039], [5.585, 6.609, 8.171], [2.811, 0.039, 6.521], [2.285, 8.72, 12.7], [9.612, 7.793, 6.936], [8.996, 4.578, 7.812], [4.389, 8.449, 6.724], [5.712, 3.369, 8.024], [8.299, 5.492, 12.756], [3.431, 9.892, 24.615], [3.785, 3.129, 19.274], [4.903, 9.893, 23.23], [2.463, 9.889, 20.845], [2.138, 8.149, 24.987], [7.424, 6.391, 23.035], [8.717, 8.076, 21.068], [8.769, 4.629, 21.248], [0.035, 1.097, 19.577], [7.427, 2.892, 23.036], [8.869, 6.176, 19.339], [3.431, 2.892, 24.617], [6.015, 4.645, 23.521], [0.997, 1.191, 21.365], [-0.327, 4.608, 19.763], [4.898, 6.393, 23.227], [-0.668, 1.142, 25.038], [-0.668, 8.143, 25.04], [4.929, 4.732, 19.646], [1.06, 8.158, 21.321], [7.521, 3.042, 20.941], [6.626, 1.154, 21.256], [7.884, 0.422, 16.691], [2.178, 9.893, 23.029], [4.579, 8.141, 25.043], [6.196, 8.097, 21.351], [8.683, 2.892, 24.618], [3.672, 6.368, 19.22], [0.765, 4.646, 23.516], [6.523, 3.233, 19.188], [4.279, 9.663, 15.198], [4.649, 1.527, 16.996], [0.768, 1.144, 23.514], [-0.353, 6.395, 23.225], [1.225, -0.519, 19.206], [6.018, 1.142, 23.523], [0.999, 4.583, 21.398], [1.644, 1.494, 15.518], [4.939, 8.159, 19.439], [7.612, 6.408, 20.946], [4.903, 2.893, 23.23], [0.994, 6.162, 19.378], [0.767, 8.145, 23.513], [-0.348, 9.894, 23.224], [-0.67, 4.644, 25.04], [4.576, 4.644, 25.043], [1.029, 6.114, 16.392], [2.478, 2.972, 20.896], [8.681, 6.393, 24.617], [7.429, 9.886, 23.037], [1.123, 3.022, 19.282], [3.553, 8.165, 20.988], [3.535, 4.737, 21.189], [7.508, 9.711, 20.911], [2.176, 2.895, 23.033], [8.686, 9.89, 24.616], [7.39, 4.645, 24.991], [7.392, 1.145, 24.992], [4.961, 3.382, 16.253], [2.136, 4.648, 24.986], [6.415, 9.624, 19.208], [-0.14, 1.337, 17.604], [6.017, 8.143, 23.52], [2.172, 6.402, 23.031], [-0.349, 2.895, 23.225], [2.14, 1.145, 24.986], [3.428, 6.394, 24.616], [4.58, 1.142, 25.043], [2.325, 6.434, 20.888], [3.521, 1.171, 21.032], [7.39, 8.142, 24.993], [8.429, 2.251, 17.39], [-0.317, 8.148, 19.324], [0.255, 6.227, 12.16], [9.277, 7.518, 17.041], [9.011, 2.509, 19.699], [5.141, 4.902, 17.484], [4.342, 6.778, 14.84], [9.073, -0.203, 19.839], [3.089, 4.059, 15.94], [1.511, 9.8, 10.596], [9.473, 4.152, 17.782], [2.903, -0.142, 16.762], [6.391, 9.221, 16.131], [10.27, 4.588, 14.241], [7.645, 5.631, 17.461], [9.082, 10.203, 13.581], [1.499, 2.954, 13.547], [8.071, 3.348, 14.088], [9.471, 2.457, 15.619], [5.84, 4.588, 11.768], [0.962, 3.366, 16.825], [4.552, 8.551, 13.331], [10.104, 0.181, 15.511], [6.312, 6.423, 19.328], [3.732, 9.877, 19.079], [4.796, 8.098, 17.422], [7.14, 1.554, 13.386], [3.281, 6.324, 16.863], [5.087, 1.213, 19.342], [1.764, 7.193, 11.106], [6.201, 4.655, 21.351]]}, "notes_on_the_results": {"known_limit": "Where our DFT code holds a lanthanide's 4f shell in the core, it uses pslibrary's PAW files with an added f projector. That projector was set by agreement with VASP, so a repeat in VASP isn't wholly independent. "}, "run_times": ["melt and quench of 2 cells with the learned potential PET-MAD, 64 runs (174 atoms): 4,081 to 6,000 s each on 4 vCPUs (AMD EPYC).", "r²SCAN relaxation in our DFT code, 128 runs (174 atoms): 169 to 997 s each on 16 vCPUs (AMD EPYC, Intel Xeon).", "HSE06 single point in our DFT code, 4 runs (174 atoms): 548 to 1,548 s each on 16 vCPUs (AMD EPYC, Intel Xeon)."]}